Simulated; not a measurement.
{"formula": "La3Sn2O", "space_group": "Pnma", "property": "relaxed structure and formation energy", "method": {"name": "r²SCAN", "program": "dft", "known_error": "On alloys and other crystals with few anions or none in our tests, it missed measured formation enthalpies by 0.05 eV per atom and volumes by 1.5% on average. Its competing phases and elements may have used any of our builds. Put on one zero, their energies agreed within 0.13 meV per atom in nine of ten, but about one magnetic run in fifty ended in another state."}, "notes": ["A learned potential took the relaxation's first steps, and DFT finished it. No distortion of lower symmetry was looked for, except any that an order of spins or orbitals brings, so the crystal may be unstable against one.", "The values with spin–orbit coupling rest on a further run, with no atom moved. All the others leave it out.", "The hull is built from a list of measured and predicted phases of these elements, in the same method. Most of those were relaxed by a learned potential and then loosely by DFT, which in a few left the potential's cell as it was.", "The states at the Fermi level are averaged over about 0.1 eV.", "A label such as La1 counts that element's sites, in the structure's order.", "The formation energy is relative to double hcp La, grey Sn and O₂ molecules.", "Our list of phases has no other structure of this formula, so none was compared."], "structure": {"cell": {"a": 9.415, "b": 4.304, "c": 18.276}, "sites": [["La", "4c", 0.0234, 0.25, 0.1083], ["La", "4c", 0.1385, 0.25, 0.5786], ["La", "4c", 0.3237, 0.25, 0.767], ["Sn", "4c", 0.2482, 0.25, 0.9546], ["Sn", "4c", 0.4172, 0.25, 0.2167], ["O", "4c", 0.3655, 0.25, 0.6351]], "relaxed_in": "r²SCAN", "before_relaxation": {"source": "a calculated one from the Alexandria database", "space_group": "Pnma", "cell": {"a": 9.468, "b": 4.268, "c": 18.329}, "sites": [["La", "4c", 0.0245, 0.25, 0.1081], ["La", "4c", 0.1379, 0.25, 0.5782], ["La", "4c", 0.3226, 0.25, 0.7667], ["Sn", "4c", 0.2481, 0.25, 0.9533], ["Sn", "4c", 0.4191, 0.25, 0.217], ["O", "4c", 0.3638, 0.25, 0.6349]]}}, "values": {"formation_energy_eV_per_atom": -1.621, "energy_above_hull_meV_per_atom": 74, "cohesive_energy_eV_per_atom": 5.15, "band_gap_eV": 0.0, "states_at_fermi_level_per_eV_per_atom": 0.37, "unenhanced_sommerfeld_coefficient_mJ_per_K2_per_mol_of_atoms": 0.87, "density_g_per_cm3": 6.01, "volume_Å3_per_atom": 30.86, "magnetic_order": "none", "formation_energy_with_spin_orbit_eV_per_atom": -1.626, "band_gap_with_spin_orbit_eV": 0.0, "states_at_fermi_level_with_spin_orbit_per_eV_per_atom": 0.38, "dimensions_of_bonding": 3, "is_polar": false, "nearest_neighbours_Å": {"La–O": 2.37, "La–Sn": 3.26}, "neighbours": {"La1": "2 O at 2.44 Å (124° apart), 4 Sn (1 at 3.35, 1 at 3.52 and 2 at 3.53 Å) and 4 La (2 at 3.88 and 2 at 3.89 Å) [1 more Sn at 4.20 Å]", "La2": "1 O at 2.37 Å, 5 Sn (2 at 3.30, 2 at 3.36 and 1 at 3.72 Å) and 3 La (1 at 3.86 and 2 at 3.88 Å)", "La3": "1 O at 2.44 Å, 5 Sn (2 at 3.26, 2 at 3.27 and 1 at 3.50 Å) and 3 La (1 at 3.86 and 2 at 3.89 Å)", "Sn1": "7 La at 3.30 to 3.72 Å", "Sn2": "7 La at 3.26 to 3.36 Å", "O": "4 La (1 at 2.37 and 3 at 2.44 Å) [OLa₄ tetrahedron, angles 105 to 124°]"}, "lowest_mixture_of_other_formulas": [{"formula": "La2SnO", "space_group": "P4/nmm", "share_of_atoms": 0.667, "formation_energy_eV_per_atom": -2.083, "structure_is_from": "Alexandria"}, {"formula": "LaSn", "space_group": "Cmcm", "share_of_atoms": 0.333, "formation_energy_eV_per_atom": -0.919, "structure_is_from": "the Materials Project"}], "energy_above_that_mixture_meV_per_atom": 74}, "notes_on_the_results": {"notes": ["No lower state came from starting with parallel spins. The first, coarse run had moments, which died in the relaxation."]}, "run_times": {"relaxation_and_ground_state": ["The learned potential PET-MAD, first guess at the structure, which DFT may not use (24 atoms): 19 s on 4 vCPUs (Intel Xeon).", "r²SCAN single point, 5 runs (24 atoms): from 26 s (60 k-points, light settings) to 73 s (128 k-points) on 4 vCPUs, summing to 4.7 min.", "r²SCAN relaxation, 2 runs (24 atoms, 48 k-points, spin-polarised, 5 steps): 3.8 to 6.9 min each on 4 vCPUs (Intel Xeon).", "r²SCAN single point with band energies (24 atoms, 72 k-points, bands at 84 k-points): 3.1 min on 4 vCPUs (AMD EPYC).", "r²SCAN single point with density of states (24 atoms, 30 k-points, 240-point k-mesh for the density of states): 73 s on 4 vCPUs (Intel Xeon 6975P-C).", "r²SCAN+SOC single point with density of states (24 atoms, 30 k-points, 240-point k-mesh for the density of states): 3.9 min on 16 vCPUs (Intel Xeon).", "Together these used 2.4 vCPU-hours."]}}